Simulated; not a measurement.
{"series": "desorption of a radical, as the face changes (reaction: Cl* → Cl(g); crystal: 4H-SiC; cover of the other sites: H; other atom's group: H)", "what_changes": "the face", "about": "These values are gathered from the members' own records, and the series may have further members that aren't given here. A pair of members is compared in the methods that have both. The methods disagree on it if two put it in opposite orders, each by more than any stated margin, and it's otherwise too close to tell if one is within that margin. Signs are counted likewise. A percentage is null where the mean size is within the margin. Agreement between methods doesn't show that they're right.", "quantities": [{"quantity": "the desorption energy, in eV", "methods_and_checks": ["Plane-wave PAW DFT on slabs in the DFT code, with no zero-point terms. A learned potential proposed the structures, r²SCAN+rVV10 converged them, and any other method is a single point on those. Too few measurements were found to check this sort of step. Against the measured barrier to methyl's desorption from GaAs(001), whose face and coverage needn't be ours, r²SCAN+rVV10 was 0.37 eV too low (19% of its size). On the same structures the error was 0.26 eV (13%) in HSE06-D3(BJ), 0.36 eV (18%) in rev-vdW-DF2, 0.74 eV (38%) in RPBE. RPBE has no dispersion term, so can put a state that dispersion binds, as it does a large adsorbed molecule, far too high. The methods' agreement is therefore also counted without it."], "members": [{"member": "(000-1) with bilayer steps, at a surface Si atom at a step's edge", "r²SCAN+rVV10": 4.85, "HSE06-D3(BJ)": 4.95, "rev-vdW-DF2": 4.79, "RPBE": 4.25, "ωB97M-V": 5.1}, {"member": "(000-1), at a surface C atom", "r²SCAN+rVV10": 3.66, "HSE06-D3(BJ)": 3.78, "rev-vdW-DF2": 3.79, "RPBE": 3.22, "ωB97M-V": 3.91}, {"member": "(0001) with bilayer steps, at a surface C atom at a step's edge", "r²SCAN+rVV10": 3.15, "HSE06-D3(BJ)": 3.31, "rev-vdW-DF2": 3.31, "RPBE": 2.67, "ωB97M-V": 3.4}, {"member": "(0001), at a surface Si atom", "r²SCAN+rVV10": 4.87, "HSE06-D3(BJ)": 4.96, "rev-vdW-DF2": 4.8, "RPBE": 4.27, "ωB97M-V": 5.12}, {"member": "(11-20), at a surface Si atom", "r²SCAN+rVV10": 4.85, "HSE06-D3(BJ)": 4.95, "rev-vdW-DF2": 4.79, "RPBE": 4.25, "ωB97M-V": 5.09}], "agreement": {"margin": 0.03, "all methods but RPBE": {"on_each_member's_sign": {"agree": 5, "disagree": 0}, "on_each_pair's_order": {"agree": 7, "disagree": 0, "too_close_to_tell": 3}}, "all methods": {"on_each_member's_sign": {"agree": 5, "disagree": 0}, "on_each_pair's_order": {"agree": 7, "disagree": 0, "too_close_to_tell": 3}}, "HSE06-D3(BJ) against r²SCAN+rVV10": {"on_each_member's_sign": {"agree": 5, "disagree": 0}, "on_each_pair's_order": {"agree": 7, "disagree": 0, "too_close_to_tell": 3}, "mean_difference": 0.114, "mean_absolute_difference_as_percent_of_the_mean_size": 2.7, "mean_absolute_difference_in_changes_between_members_as_percent_of_their_mean_size": 3.5}, "rev-vdW-DF2 against r²SCAN+rVV10": {"on_each_member's_sign": {"agree": 5, "disagree": 0}, "on_each_pair's_order": {"agree": 7, "disagree": 0, "too_close_to_tell": 3}, "mean_difference": 0.02, "mean_absolute_difference_as_percent_of_the_mean_size": 2.2, "mean_absolute_difference_in_changes_between_members_as_percent_of_their_mean_size": 14.0}, "ωB97M-V against r²SCAN+rVV10": {"on_each_member's_sign": {"agree": 5, "disagree": 0}, "on_each_pair's_order": {"agree": 7, "disagree": 0, "too_close_to_tell": 3}, "mean_difference": 0.248, "mean_absolute_difference_as_percent_of_the_mean_size": 5.8, "mean_absolute_difference_in_changes_between_members_as_percent_of_their_mean_size": 0.4}, "RPBE against r²SCAN+rVV10": {"on_each_member's_sign": {"agree": 5, "disagree": 0}, "on_each_pair's_order": {"agree": 7, "disagree": 0, "too_close_to_tell": 3}, "mean_difference": -0.544, "mean_absolute_difference_as_percent_of_the_mean_size": 12.7, "mean_absolute_difference_in_changes_between_members_as_percent_of_their_mean_size": 9.5}}}]}